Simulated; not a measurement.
{"formula": "Na2LiPbBr5", "space_group": "Cmc2_1", "property": "orbital make-up of the electronic states", "method": {"name": "r²SCAN+rVV10, with Löwdin's projections of the states", "program": "our DFT code", "known_error": "In our tests on 61 crystals, our DFT code and VASP agreed within 0.05 eV on a centre and 1 point on a share nine times in ten, but another choice of orbitals often changes a share by 10 to 60% of itself, and typically moves a centre by 0.1 eV, or by 0.3 for an early metal's d and 0.7 for a metal's p."}, "notes": ["Our DFT code projects the states on free atoms' orbitals, made orthogonal by Löwdin's method, and our own script averages over energy, so counts and shares are approximate.", "A shell's centre is the mean energy of the middle 80% of its filled states, over all its element's atoms, and its marks are the means around their 10% and 90% points. Its count includes its share of the bonds, so a formally empty shell has one too.", "Energies are from the valence-band top, and states are counted down to −17 eV. A shell may have gaps between its marks, so its centre is a mean and needn't be a level. Weight in a distant band can pull a mark far out, and the centre too.", "The shares of the highest filled and the lowest empty state are means over any states that are degenerate with them. Those within 0.3 eV can differ, since a flatter band nearby can outweigh that state.", "The rest of the states lies in shells that aren't named, such as most elements' outer s, or in no orbital, as between the atoms. Most metals' empty p shells aren't projected on, so their neighbours' counts and shares take in part of that weight.", "These states are calculated without spin–orbit coupling, which would split Br 4p and Pb 6p.", "The remaining notes are on the crystal's structure and ground state.", "Without spin–orbit coupling, the gap in r²SCAN+rVV10 of a halide of Tl or Pb is typically about 10% too narrow.", "With spin–orbit coupling a gap in r²SCAN+rVV10 is usually too narrow, so it needn't be nearer the real one than the gap without."], "structure": {"cell": {"a": 4.174, "b": 19.068, "c": 13.166}, "sites": [["Na", "4a", 0, 0.0713, 0], ["Na", "4a", 0, 0.1087, 0.3201], ["Li", "4a", 0, 0.4338, 0.225], ["Pb", "4a", 0, 0.2122, 0.6084], ["Br", "4a", 0, 0.0537, 0.6245], ["Br", "4a", 0, 0.3038, 0.27], ["Br", "4a", 0, 0.3037, 0.9443], ["Br", "4a", 0, 0.3705, 0.6404], ["Br", "4a", 0, 0.4996, 0.3823]], "relaxed_in": "r²SCAN+rVV10", "starting_structure": "a calculated one from the Alexandria database"}, "values": {"filled_shells": {"Pb 6s": {"electrons_per_atom": 2.0, "centre_eV": -6.38, "lower_mark_eV": -7.6, "upper_mark_eV": -0.4}, "Pb 6p": {"electrons_per_atom": 1.4, "centre_eV": null, "lower_mark_eV": null, "upper_mark_eV": -1.7}, "Br 4p": {"electrons_per_atom": 5.6, "centre_eV": -1.65, "lower_mark_eV": -2.8, "upper_mark_eV": -0.7}}, "shares_within_0.3_eV_of_the_valence_band_top_percent": {"Br 4p": 82, "Pb 6s": 16, "the rest": 1}, "shares_within_0.3_eV_of_the_conduction_band_bottom_percent": {"Pb 6p": 67, "Br 4p": 15, "the rest": 18}, "shares_of_the_highest_filled_state_percent": {"Br 4p": 83, "Pb 6s": 17, "the rest": 1}, "shares_of_the_lowest_empty_state_percent": {"Pb 6p": 73, "Br 4p": 9, "the rest": 18}}, "ground_state": {"method": "r²SCAN+rVV10", "program": "our DFT code", "energy_above_hull_meV_per_atom": 60, "magnetic_order": "none"}, "notes_on_the_results": {"notes": ["Part of Pb 6p lies far down, among the s bands, which pull its lower mark down to −13.9 eV, and can pull its centre too, which comes out at −3.75 eV, so neither is given as a value."]}, "run_times": {"this_property": ["Our DFT code, r²SCAN+rVV10 single point with density of states (18 atoms, 108 k-points, 980-point k-mesh for the density of states): 60 s on 16 vCPUs (AMD EPYC)."]}}